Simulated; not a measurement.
{"formula": "NiCr5S8", "space_group": "P2/m", "property": "magnetic ground state among collinear orders", "method": {"name": "r²SCAN", "program": "dft", "known_error": "On metals of V to Ni other than oxides and halides in our tests, it told rightly whether a magnet has a net moment or is an antiferromagnet in 82 of 96, made strong magnets' net moments 14% too large on average, and gave moments to 13 of 22 that have no magnetic order. Its competing phases and elements may have used one too. Put on one zero, their energies agreed within 0.13 meV per atom in nine of ten, but about one magnetic run in fifty ended in another state."}, "notes": ["The moments are spins alone, and a site's is that within a sphere whose radius is about 0.4 of its atom's shortest bond.", "A label such as Cr1 counts that element's sites, in the structure's order.", "The polarisation is averaged over about 0.1 eV.", "Without a U, r²SCAN can turn an insulating sulfide or selenide with moments into a metal, as r²SCAN did GaV₄S₈ in our tests, though most such metals had no gap in HSE06 either.", "r²SCAN can give a metal moments that are too large, or that the real one lacks, and can choose the wrong order.", "r²SCAN's large moments on Cr made several metals' volumes over 5% too large in our tests."], "caution": "Some of these results are doubtful; see the notes after them.", "values": {"magnetic_order": "ferrimagnetic", "kind_of_order_is_decided_in_this_method": false, "net_moment_μB_per_formula_unit": 14.0, "magnetisation_T": 0.7, "site_moments_μB": {"Ni": -1.19, "Cr1": 3.09, "Cr2": 2.82, "Cr3": 2.78, "S1": -0.12, "S2": -0.08, "S3": -0.12, "S4": -0.1}, "spin_polarisation_at_fermi_level_percent": 100, "whole_band_gap_of_the_insulating_spin_eV": 1.21, "list_of_orders": [{"order": "the ground state's order (spins opposed in all of the Cr2–Ni pairs at 2.88 Å, none of the Cr1–Cr3 pairs at 3.00 Å, none of the Cr2–Cr3 pairs at 3.66 Å, all of the Cr3–Ni pairs at 4.33 Å, none of the Cr1–Cr2 pairs at 4.41 Å and all of the Cr2–Ni pairs at 4.50 Å)", "energy_meV_per_magnetic_atom": -55}, {"order": "spins opposed in half of the Cr2–Ni pairs at 2.88 Å, none of the Cr1–Cr3 pairs at 3.00 Å, half of the Cr2–Cr3 pairs at 3.66 Å, all of the Cr3–Ni pairs at 4.33 Å, half of the Cr1–Cr2 pairs at 4.41 Å and half of the Cr2–Ni pairs at 4.50 Å", "energy_meV_per_magnetic_atom": -40}, {"order": "spins opposed in all of the Cr2–Ni pairs at 2.88 Å, all of the Cr1–Cr3 pairs at 3.00 Å, none of the Cr2–Cr3 pairs at 3.66 Å, none of the Cr3–Ni pairs at 4.33 Å, none of the Cr1–Cr2 pairs at 4.41 Å and all of the Cr2–Ni pairs at 4.50 Å", "energy_meV_per_magnetic_atom": -40}, {"order": "parallel spins", "energy_meV_per_magnetic_atom": 0}]}, "structure": {"cell": {"a": 6.036, "b": 3.454, "c": 11.192, "beta": 91.24}, "sites": [["Ni", "1a", 0, 0, 0], ["Cr", "1h", 0.5, 0.5, 0.5], ["Cr", "2m", 0.0144, 0, 0.7429], ["Cr", "2n", 0.4855, 0.5, 0.77], ["S", "2m", 0.3227, 0, 0.8782], ["S", "2m", 0.3449, 0, 0.3659], ["S", "2n", 0.1565, 0.5, 0.1309], ["S", "2n", 0.1769, 0.5, 0.6296]], "relaxed_in": "r²SCAN", "starting_structure": "a calculated one from the Materials Project"}, "ground_state": {"method": "r²SCAN", "program": "dft", "energy_above_hull_meV_per_atom": 13}, "notes_on_the_results": {"notes": ["By their coarse meshes of k-points, the list's energies can be several meV off.", "The magnetic order is undecided, since the lowest states are too close to rank with confidence. One of them has opposed spins and no net moment, and the values are for another. Spins are opposed in all of the Cr2–Ni pairs at 2.88 Å and in none of the Cr1–Cr3 pairs at 3.03 Å.", "This is the lowest state found from 42 collinear starts. The list's distances and energies, per Ni or Cr atom, are from rougher runs with fewer k-points, on the structure relaxed from parallel spins. With the two compared states relaxed and with the full k-points, this state lies 57 meV per Ni or Cr atom below parallel spins. The list leaves out further states, from −39 up.", "It is a half-metal, with its gap in the minority spin."]}}